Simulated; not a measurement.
{"formula": "Ba5Cr5O14", "space_group": "C2/m", "property": "band gap and magnetic moments under pressure", "method": {"name": "r²SCAN+U (U = 1 eV on Cr), from cells of slightly less and more volume with the shape and atoms relaxed, at 0 K", "program": "dft", "known_error": "In our tests of r²SCAN on nine mostly stiff crystals without moments, the gap's dE/d ln V was on average 1.0 eV from the measured one and its dE/dP 7 meV per GPa, though a soft crystal's error per GPa can be many times that, and those tests say nothing of a magnet's slopes."}, "notes": ["The remaining notes are on the crystal's structure and ground state.", "In our tests on oxides, the gap in r²SCAN with a U missed measured ones by 0.5 eV on average, and was about as often too wide as too narrow.", "r²SCAN+U can choose the wrong magnetic order, or give one to a crystal that really has none.", "With a U, an order of the d orbitals can distort a crystal far more than it really does."], "caution": "Some of these results are doubtful; see the notes after them.", "values": {"gap_slope_with_pressure_meV_per_GPa": 5.3, "gap_slope_with_log_volume_eV": -0.58, "least_direct_gap_slope_with_log_volume_eV": -0.47, "log_moment_slope_with_log_volume": 0.25, "hydrostatic_bulk_modulus_GPa": 109}, "structure": {"cell": {"a": 9.958, "b": 5.726, "c": 11.945, "beta": 90.3}, "sites": [["Ba", "2a", 0, 0, 0], ["Ba", "4i", 0.332, 0, 0.5781], ["Ba", "4i", 0.3346, 0, 0.2304], ["Cr", "2c", 0, 0, 0.5], ["Cr", "4i", 0.0038, 0, 0.2899], ["Cr", "4i", 0.332, 0, 0.8665], ["O", "4i", 0.1529, 0, 0.3972], ["O", "4i", 0.1658, 0, 0.8064], ["O", "4i", 0.3324, 0, 0.008], ["O", "8j", 0.0723, 0.2241, 0.6004], ["O", "8j", 0.0842, 0.2498, 0.1918]], "relaxed_in": "r²SCAN+U (U = 1 eV on Cr)", "starting_structure": "a calculated one from the Materials Project"}, "ground_state": {"method": "r²SCAN+U", "program": "dft", "energy_above_hull_meV_per_atom": 0, "band_gap_eV": 0.21, "magnetic_order": "ferrimagnetic"}, "notes_on_the_results": {"notes": ["With 1% less and more volume (steps of 0.01 in ln V), and the shape and atoms relaxed, in the same magnetic order, the pressure changes by +1.12 and −1.07 GPa, which is a bulk modulus of 109 GPa. Each 1% of volume changes a by 0.36%, b by 0.36% and c by 0.28%, and the angles too.", "The r²SCAN+U gap changes by +6 meV when squeezed and by −6 meV when stretched, so dE/d ln V is −0.58 eV and dE/dP is 5.3 meV per GPa.", "The least direct gap changes by +5 meV when squeezed and by −5 meV when stretched, so its dE/d ln V is −0.47 eV and its dE/dP is 4.3 meV per GPa.", "The integral of the spin density's size, which is 0.51 μB per atom, changes by −0.25% when squeezed and by +0.25% when stretched, so d ln m/d ln V is 0.25.", "A slope of under 1 eV in the volume is within the method's error, so even its sign is unsure.", "The remaining notes are on the crystal's structure and ground state.", "The crystal's structure is within 0.1 Å of space group P-3m1.", "The crystal's relaxation began in space group P-3m1 with 24 atoms in the primitive cell, and didn't keep that symmetry."]}, "run_times": {"this_property": ["r²SCAN+U relaxation in a fixed cell, 7 runs (24 atoms, 120 k-points, spin-polarised): from 47 s (2 steps) to 1.7 min (7 steps) on 16 vCPUs (AMD EPYC), summing to 9.1 min.", "r²SCAN+U single point with band energies, 3 runs (24 atoms, 120 k-points, spin-polarised): from 48 s to 53 s (both of those: bands at 126 k-points) on 16 vCPUs (AMD EPYC), summing to 2.5 min.", "Together these used 3.1 vCPU-hours."]}}